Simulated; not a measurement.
{"formula": "LaCoNi", "space_group": "Imma", "property": "magnetocrystalline anisotropy and orbital moments", "method": {"name": "r²SCAN with spin–orbit coupling, in the projected form, by second variation, summed by tetrahedra, without the spins' canting", "program": "dft", "known_error": "On 20 ferromagnetic metals in our tests, given their measured structures and orders, it had the measured easy direction for 16 and the anisotropy constant within a factor of two for 10, but another order can reverse its sign. r²SCAN has no unique form for spins that can tilt. On 60 random magnets with small cells, in the DFT code but with smearing, older PAW data and coarser k-meshes, the spin–orbit part in its multicollinear form, which we trust less, differed from the projected form's by a median of 21%, and had the other sign for 6."}, "notes": ["The anisotropy is for 0 K, and includes the dipolar energy. We haven't tested the orbital moments against measurements.", "The remaining notes are on the crystal's structure and ground state.", "r²SCAN puts the magnetic metals Cr, Fe and Co too low in energy beside many of their compounds, so one that has been made can seem unstable, most of all where that element is among its competing phases.", "r²SCAN can give a metal moments that are too large, or that the real one lacks, and can choose the wrong order."], "caution": "The crystal's structure or ground state is in some doubt; see the notes after the results.", "values": {"anisotropy_constant_MJ_per_m3": 0.35, "anisotropy_energy_meV_per_magnetic_atom": 0.11, "easy_axis": "[0 −0.91 1]", "hard_axis": "a", "direction_is_clear_of_the_k_point_error": true, "orbital_moments_μB": {"spins along [0 −0.91 1]": {"La": -0.004, "Co": 0.072, "Ni": 0.008}, "spins along [0 1 0.45]": {"La": -0.001, "Co": 0.068, "Ni": 0.014}}}, "structure": {"cell": {"a": 4.865, "b": 5.36, "c": 7.592}, "sites": [["La", "4e", 0, 0.25, 0.6166], ["Co", "4c", 0.25, 0.25, 0.25], ["Ni", "4a", 0, 0, 0]], "relaxed_in": "r²SCAN", "starting_structure": "a guess, made by putting other elements into a known structure and scaling its cell"}, "ground_state": {"method": "r²SCAN", "program": "dft", "energy_above_hull_meV_per_atom": 88, "magnetic_order": "antiferromagnetic"}, "notes_on_the_results": {"notes": ["In the calculated order, spins are parallel out to 2.43 Å, and opposed in half of the Co–Co pairs at 4.65 Å and in none at 4.86 Å. The real crystal's pattern can be another.", "Spin–orbit coupling is added to the collinear state by second variation. In r²SCAN the spin moments within atomic spheres are La ±0.07; Co ±1.51; Ni ±0.09 and 0.00 μB.", "The easiest direction is [0 −0.91 1]. Spins along [0 1 0.45] cost 0.107 meV per magnetic atom more, and along a, the hardest, 0.202. The barrier between the first two is K = 0.345 MJ/m³, to within about 0.012 from the k-points and how they are summed. The order has less symmetry than the crystal, and this is for the domain whose spins are reversed by the shortest step along [1 1 −1] and kept by that along [111].", "In meV per magnetic atom, the energy along [0 1 0.45] less that along [0 −0.91 1] is made of +0.108 from spin–orbit coupling in second variation with smearing, +0.004 from removing the smearing and −0.006 from the dipolar fields between the atoms (without a sample's shape). Half the change in each element's spin–orbit energy is La +0.002, Co +0.033, Ni +0.070. That splits what two elements cause together equally between them, and would add up to the first part if second order were exact.", "Orbital moments are means over a site's atoms, projected on orthogonalised (Löwdin) atomic orbitals, in second variation, and positive where parallel to the atom's spin.", "The dipolar part is summed over the spin density of the run without spin–orbit coupling. It leaves out each atom's field on itself, taking an atom to be all the points that lie nearest to it. With touching spheres as the atoms, it would be −0.005 meV per magnetic atom, in place of −0.006.", "In its projected form, r²SCAN sees the spin density only along the direction that is being tested, so a tilt of the spins away from that direction has no exchange field. Symmetry lets the spins cant when they lie along some of these directions. The projected form leaves out the energy of that canting, which can exceed the whole anisotropy, and reverse its sign.", "The finest k-mesh has 1,536 points. The directions' energies are summed on it by tetrahedra, which have no smearing but converge more slowly with the k-mesh. The density, the spin and orbital moments and the elements' shares have a Gaussian smearing of 0.1 eV. The PAW data and the cutoff, of 561 eV, are the defaults of the DFT code.", "The remaining notes are on the crystal's structure and ground state.", "Another structure of this formula, one from Alexandria in space group Imma too but with its atoms arranged differently, lies 11 meV per atom below the crystal.", "In its magnetic order, a distortion strains the crystal by up to 0.7%, which is averaged out in the structure that is given."]}, "run_times": {"this_property": ["r²SCAN single point (12 atoms, 192 k-points, spin-polarised): 52 s on 8 vCPUs (Intel Xeon).", "NumPy and SciPy, dipolar sum over the spin density: 7 s on 8 vCPUs (Intel Xeon).", "r²SCAN single point with force-theorem magnetic anisotropy, continued from the converged state (12 atoms, 192 k-points, 1,536-point k-mesh for the non-self-consistent bands, spin-polarised): 28 min on 8 vCPUs (Intel Xeon).", "Together these used 3.8 vCPU-hours."]}}